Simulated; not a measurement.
{"formula": "C2H6K3O8P", "space_group": "P-1", "property": "electric field gradients and quadrupole couplings", "method": {"name": "r²SCAN+rVV10", "program": "dft", "known_error": "In our tests on 74 crystals, 83 quadrupole couplings of various elements lay typically 10% from the measured ones, and within 25% four times in five, though small ones can be far off."}, "notes": ["The gradients are for atoms at rest. Vzz is the tensor's principal value of largest size. A coupling is the size of eQVzz/h, for the isotope's tabulated quadrupole moment Q (Stone, IAEA, INDC(NDS)-0833, 2021). A site's number counts its element's sites in the structure's order.", "Our tests had no ²H. Where water or a CH₃, NH₃ or NH₄ group turns, a measured coupling is an average, and can be far smaller.", "The remaining notes are on the crystal's structure and ground state.", "The gap in r²SCAN+rVV10 is typically 20 to 30% too narrow, by our tests."], "caution": "Some of these results are doubtful; see the notes after them.", "structure": {"cell": {"a": 7.179, "b": 7.369, "c": 9.238, "alpha": 86.38, "beta": 79.73, "gamma": 81.03}, "sites": [["K", "2i", 0.0545, 0.1338, 0.1643], ["K", "2i", 0.2937, 0.4645, 0.7727], ["K", "2i", 0.4179, 0.9995, 0.794], ["H", "2i", 0.0565, 0.8789, 0.4227], ["H", "2i", 0.1119, 0.6383, 0.4291], ["H", "2i", 0.227, 0.3333, 0.325], ["H", "2i", 0.3093, 0.3494, 0.0725], ["H", "2i", 0.3467, 0.2299, 0.4411], ["H", "2i", 0.4735, 0.7219, 0.9885], ["C", "2i", 0.1734, 0.7653, 0.3967], ["C", "2i", 0.3234, 0.7744, 0.4926], ["P", "2i", 0.1282, 0.6881, 0.1341], ["O", "2i", 0.0673, 0.1957, 0.8472], ["O", "2i", 0.1205, 0.4867, 0.1806], ["O", "2i", 0.2475, 0.7164, 0.983], ["O", "2i", 0.2519, 0.768, 0.2436], ["O", "2i", 0.2593, 0.7916, 0.6275], ["O", "2i", 0.2658, 0.2127, 0.3689], ["O", "2i", 0.3941, 0.2532, 0.0132], ["O", "2i", 0.4973, 0.7589, 0.4339]], "relaxed_in": "r²SCAN+rVV10", "starting_structure": "a measured one from the Crystallography Open Database"}, "values": {"sites": {"K1": {"Vzz_1e21_V_per_m2": -1.15, "asymmetry": 0.8, "Vzz_axis": "at 23° to the line to its nearest atom, an H", "isotope": "39K", "quadrupole_coupling_size_MHz": 1.68, "highest_NQR_line_MHz": 0.926}, "K2": {"Vzz_1e21_V_per_m2": 1.89, "asymmetry": 0.73, "Vzz_axis": "at 81° to its shortest bond (to O)", "isotope": "39K", "quadrupole_coupling_size_MHz": 2.75, "highest_NQR_line_MHz": 1.49}, "K3": {"Vzz_1e21_V_per_m2": -1.11, "asymmetry": 0.16, "Vzz_axis": "at 70° to the line to its nearest atom, an H", "isotope": "39K", "quadrupole_coupling_size_MHz": 1.62, "highest_NQR_line_MHz": 0.813}, "H1": {"Vzz_1e21_V_per_m2": 2.67, "asymmetry": 0.1, "isotope": "2H", "quadrupole_coupling_size_MHz": 0.184, "highest_NQR_line_MHz": 0.143}, "H2": {"Vzz_1e21_V_per_m2": 2.64, "asymmetry": 0.08, "isotope": "2H", "quadrupole_coupling_size_MHz": 0.182, "highest_NQR_line_MHz": 0.14}, "H3": {"Vzz_1e21_V_per_m2": 3.73, "asymmetry": 0.13, "isotope": "2H", "quadrupole_coupling_size_MHz": 0.258, "highest_NQR_line_MHz": 0.201}, "H4": {"Vzz_1e21_V_per_m2": 3.22, "asymmetry": 0.12, "isotope": "2H", "quadrupole_coupling_size_MHz": 0.223, "highest_NQR_line_MHz": 0.174}, "H5": {"Vzz_1e21_V_per_m2": 3.24, "asymmetry": 0.13, "isotope": "2H", "quadrupole_coupling_size_MHz": 0.224, "highest_NQR_line_MHz": 0.175}, "H6": {"Vzz_1e21_V_per_m2": 2.9, "asymmetry": 0.11, "isotope": "2H", "quadrupole_coupling_size_MHz": 0.2, "highest_NQR_line_MHz": 0.156}, "C1": {"Vzz_1e21_V_per_m2": 4.12, "asymmetry": 0.07}, "C2": {"Vzz_1e21_V_per_m2": 4.04, "asymmetry": 0.25}, "P": {"Vzz_1e21_V_per_m2": 5.89, "asymmetry": 0.14}, "O1": {"Vzz_1e21_V_per_m2": 7.65, "asymmetry": 0.17, "isotope": "17O", "quadrupole_coupling_size_MHz": 4.73, "highest_NQR_line_MHz": 1.41}, "O2": {"Vzz_1e21_V_per_m2": 7.66, "asymmetry": 0.12, "isotope": "17O", "quadrupole_coupling_size_MHz": 4.74, "highest_NQR_line_MHz": 1.42}, "O3": {"Vzz_1e21_V_per_m2": 7.82, "asymmetry": 0.25, "isotope": "17O", "quadrupole_coupling_size_MHz": 4.84, "highest_NQR_line_MHz": 1.43}, "O4": {"Vzz_1e21_V_per_m2": 15.6, "asymmetry": 0.74, "isotope": "17O", "quadrupole_coupling_size_MHz": 9.67, "highest_NQR_line_MHz": 2.67}, "O5": {"Vzz_1e21_V_per_m2": -12.8, "asymmetry": 0.54, "isotope": "17O", "quadrupole_coupling_size_MHz": 7.91, "highest_NQR_line_MHz": 2.26}, "O6": {"Vzz_1e21_V_per_m2": -13.7, "asymmetry": 0.83, "isotope": "17O", "quadrupole_coupling_size_MHz": 8.47, "highest_NQR_line_MHz": 2.3}, "O7": {"Vzz_1e21_V_per_m2": -12.4, "asymmetry": 0.85, "isotope": "17O", "quadrupole_coupling_size_MHz": 7.69, "highest_NQR_line_MHz": 2.09}, "O8": {"Vzz_1e21_V_per_m2": -12.6, "asymmetry": 0.55, "isotope": "17O", "quadrupole_coupling_size_MHz": 7.78, "highest_NQR_line_MHz": 2.22}}}, "ground_state": {"method": "r²SCAN+rVV10", "program": "dft", "energy_above_hull_meV_per_atom": 66, "magnetic_order": "none"}, "notes_on_the_results": {"notes": ["Where the asymmetry is near 1, Vzz's sign and axis say little."]}, "run_times": {"this_property": ["r²SCAN+rVV10 single point with electric field gradients (40 atoms, 90 k-points): 23 s on 16 vCPUs (AMD EPYC)."]}}